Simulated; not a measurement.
{"formula": "Y4Ir7Si6", "space_group": "Im-3m", "property": "relaxed structure and formation energy", "method": {"name": "r²SCAN", "program": "our DFT code", "known_error": "On alloys and other crystals with few anions or none in our tests, it missed measured formation enthalpies by 0.05 eV per atom and volumes by 1.5% on average. Its competing phases and elements may have used any of our builds. Put on one zero, their energies agreed within 0.13 meV per atom in nine of ten, but about one magnetic run in fifty ended in another state."}, "notes": ["A learned potential took the relaxation's first steps, and DFT finished it. No distortion of lower symmetry was looked for, except any that an order of spins or orbitals brings, so the crystal may be unstable against one.", "The values with spin–orbit coupling rest on a further run, with no atom moved. All the others leave it out. In our tests on six compounds, our DFT code and VASP differed by 0.01 eV per atom on average in the coupling's effect on the formation energy.", "The hull is built from a list of measured and predicted phases of these elements, in the same method. Most of those were relaxed by a learned potential and then loosely by DFT, which in a few left the potential's cell as it was.", "In our tests the cohesive energies of 22 transition metals missed by 0.4 eV per atom on average, and a compound carries its elements' errors in proportion.", "The states at the Fermi level are averaged over about 0.1 eV.", "A label such as Ir1 counts that element's sites, in the structure's order.", "The formation energy is relative to hcp Y (ferromagnetic in r²SCAN, unlike the real metal; the moments lower that metal by about 40 meV per Y atom), fcc Ir and diamond Si.", "Our list of phases has no other structure of this formula, so none was compared."], "structure": {"cell": {"a": 8.258}, "sites": [["Y", "8c", 0.25, 0.25, 0.25], ["Ir", "2a", 0, 0, 0], ["Ir", "12d", 0.25, 0, 0.5], ["Si", "12e", 0.3283, 0, 0]], "relaxed_in": "r²SCAN", "before_relaxation": {"source": "a calculated one from the Alexandria database", "space_group": "Im-3m", "cell": {"a": 8.298}, "sites": [["Y", "8c", 0.25, 0.25, 0.25], ["Ir", "2a", 0, 0, 0], ["Ir", "12d", 0.25, 0, 0.5], ["Si", "12e", 0.3264, 0, 0]]}}, "values": {"formation_energy_eV_per_atom": -1.094, "energy_above_hull_meV_per_atom": 63, "cohesive_energy_eV_per_atom": 6.64, "band_gap_eV": 0.0, "states_at_fermi_level_per_eV_per_atom": 0.37, "unenhanced_sommerfeld_coefficient_mJ_per_K2_per_mol_of_atoms": 0.87, "density_g_per_cm3": 11.03, "volume_Å3_per_atom": 16.56, "magnetic_order": "none", "formation_energy_with_spin_orbit_eV_per_atom": -1.076, "band_gap_with_spin_orbit_eV": 0.0, "states_at_fermi_level_with_spin_orbit_per_eV_per_atom": 0.38, "dimensions_of_bonding": 3, "is_polar": false, "nearest_neighbours_Å": {"Ir–Si": 2.5, "Y–Ir": 2.92}, "neighbours": {"Y": "6 Ir at 2.92 Å and 6 Si at 2.99 Å [distorted cuboctahedron]", "Ir1": "6 Si at 2.71 Å [octahedron]", "Ir2": "4 Si at 2.50 Å, 4 Ir at 2.92 Å and 4 Y at 2.92 Å", "Si": "5 Ir (4 at 2.50 and 1 at 2.71 Å), 1 Si at 2.84 Å and 4 Y at 2.99 Å"}, "lowest_mixture_of_other_formulas": [{"formula": "YIr2Si2", "space_group": "I4/mmm", "share_of_atoms": 0.662, "formation_energy_eV_per_atom": -1.175, "structure_is_from": "the Materials Project"}, {"formula": "YIr2Si", "space_group": "I4_1/amd", "share_of_atoms": 0.176, "formation_energy_eV_per_atom": -1.115, "structure_is_by_analogy": true}, {"formula": "Y4Ir4Si3", "space_group": "C2/c", "share_of_atoms": 0.162, "formation_energy_eV_per_atom": -1.129, "structure_is_by_analogy": true}], "energy_above_that_mixture_meV_per_atom": 63}, "notes_on_the_results": {"notes": ["The relaxed crystal is itself among the listed phases, one built by analogy with a form of Sc₄Ir₇Si₆.", "No lower state came from starting with parallel spins."]}, "run_times": {"relaxation_and_ground_state": ["The learned potential PET-MAD, first guess at the structure, which DFT may not use (17 atoms): 17 s on 4 vCPUs (AMD EPYC).", "Our DFT code, r²SCAN single point, 5 runs (17 atoms): from 13 s (5×5×5 k-mesh, light settings) to 27 s (32 k-points, spin-polarised) on 4 vCPUs (Intel Xeon), summing to 1.8 min.", "Our DFT code, r²SCAN relaxation (17 atoms, 6×6×6 k-mesh, 4 steps): 11 s on 16 vCPUs (Intel Xeon).", "Our DFT code, r²SCAN single point with band energies (17 atoms, 6×6×6 k-mesh, bands at 47 k-points): 10 s on 16 vCPUs (AMD EPYC).", "Our DFT code, r²SCAN single point with density of states (17 atoms, 4×4×4 k-mesh, 8×8×8 k-mesh for the density of states): 27 s on 4 vCPUs (Intel Xeon).", "Our DFT code, r²SCAN+SOC single point with density of states (17 atoms, 4×4×4 k-mesh, 8×8×8 k-mesh for the density of states): 12 s on 16 vCPUs (AMD EPYC).", "Together these used 19 vCPU-minutes."]}}